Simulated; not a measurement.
{"formula": "Ca3Rh2Bi3", "space_group": "Cmcm", "property": "electric field gradients and quadrupole couplings", "method": {"name": "r²SCAN+rVV10", "program": "dft", "known_error": "In our tests on 74 crystals, 83 quadrupole couplings of various elements lay typically 10% from the measured ones, and within 25% four times in five, though small ones can be far off."}, "notes": ["The gradients are for atoms at rest. Vzz is the tensor's principal value of largest size. A coupling is the size of eQVzz/h, for the isotope's tabulated quadrupole moment Q (Stone, IAEA, INDC(NDS)-0833, 2021, and for Bi arXiv:2503.19488). A site's number counts its element's sites in the structure's order. The gradients are calculated with harder PAW data than usual, which can change the gradients at elements other than Bi by about a tenth.", "Spin–orbit coupling is left out, which can move the gradients at and beside Bi. In our tests it moved some heavy elements' by next to nothing, and Bi's in Bi₂Se₃ by over half."], "caution": "Some of these results are doubtful; see the notes after them.", "structure": {"cell": {"a": 4.655, "b": 11.233, "c": 15.376}, "sites": [["Ca", "4c", 0, 0.1476, 0.25], ["Ca", "8f", 0, 0.4231, 0.1105], ["Rh", "8f", 0, 0.2926, 0.6037], ["Bi", "4c", 0, 0.8494, 0.25], ["Bi", "8f", 0, 0.1344, 0.0365]], "relaxed_in": "r²SCAN+rVV10", "starting_structure": "a calculated one from the Alexandria database"}, "values": {"sites": {"Ca1": {"Vzz_1e21_V_per_m2": 1.54, "asymmetry": 0.26, "isotope": "43Ca", "quadrupole_coupling_size_MHz": 1.52, "highest_NQR_line_MHz": 0.324}, "Ca2": {"Vzz_1e21_V_per_m2": -1.48, "asymmetry": 0.35, "isotope": "43Ca", "quadrupole_coupling_size_MHz": 1.46, "highest_NQR_line_MHz": 0.309}, "Rh": {"Vzz_1e21_V_per_m2": 5.67, "asymmetry": 0.06}, "Bi1": {"Vzz_1e21_V_per_m2": 15.5, "asymmetry": 0.56, "Vzz_axis": "along c", "isotope": "209Bi", "quadrupole_coupling_size_MHz": 158, "highest_NQR_line_MHz": 25.6}, "Bi2": {"Vzz_1e21_V_per_m2": 51.3, "asymmetry": 0.36, "Vzz_axis": "along b", "isotope": "209Bi", "quadrupole_coupling_size_MHz": 524, "highest_NQR_line_MHz": 86.3}}}, "ground_state": {"method": "r²SCAN+rVV10", "program": "dft", "energy_above_hull_meV_per_atom": 40, "magnetic_order": "none"}, "notes_on_the_results": {"notes": ["By Löwdin's projections, Bi1's p orbital along the axis of Vzz holds 1.22 electrons, and the two across it 1.35 each on average; Bi2's p orbital along the axis of Vzz holds 1.03 electrons, and the two across it 1.24 each on average. These counts move charge from anions to cations, so they compare only between sites with like neighbours, and to about 0.03 electron. In our tests such counts followed large changes of a gradient, but not always those of about 10%.", "At Ca1, Ca2 and Rh, a coarser mesh of k-points may change the gradient by up to a quarter, or by 0.04 × 10²¹ V/m² where it is small."]}, "run_times": {"this_property": ["r²SCAN+rVV10 single point with electric field gradients, 2 runs (16 atoms, 800 eV cutoff): 60 s (288 k-points) and 94 s (480 k-points) on 16 vCPUs (AMD EPYC).", "r²SCAN+rVV10 single point (16 atoms, 288 k-points): 29 s on 16 vCPUs (AMD EPYC).", "Together these used 49 vCPU-minutes."]}}